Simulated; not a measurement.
{"formula": "LiMgAl3H12", "space_group": "P2_1/c", "property": "refractive index and optical absorption", "method": {"name": "r²SCAN by independent particles, moved to HSE06's gap, without excitons, local fields, phonons or spin–orbit coupling", "program": "dft", "known_error": "In our tests on 54 crystals with direct gaps over 1.2 eV, it missed the refractive index measured below the gap by 3% on average, while Abbe numbers were about a quarter too high, and absorption near the edge was often only half the measured."}, "notes": ["The onsets share the error of HSE06's gap. In our tests on 19 crystals other than halides to which it gave over 6 eV, HSE06 missed the measured gap, mostly an edge of absorption, by 0.65 eV on average, and was usually too narrow.", "Coordinates of k are in the reciprocal axes of the conventional cell.", "The remaining notes are on the crystal's structure and ground state.", "The gap in r²SCAN is typically 20 to 30% too narrow, by our tests."], "structure": {"cell": {"a": 8.278, "b": 8.741, "c": 14.019, "beta": 124.71}, "sites": [["Li", "4e", 0.1305, 0.0281, 0.3806], ["Mg", "4e", 0.3707, 0.0308, 0.1168], ["Al", "4e", 0.0411, 0.7485, 0.0034], ["Al", "4e", 0.2354, 0.1313, 0.8452], ["Al", "4e", 0.4765, 0.6226, 0.8608], ["H", "4e", -0.0014, 0.6253, 0.9072], ["H", "4e", 0.0507, 0.6867, 0.1146], ["H", "4e", 0.0422, 0.0271, 0.7841], ["H", "4e", 0.1261, 0.1204, 0.0623], ["H", "4e", 0.2098, 0.1883, 0.323], ["H", "4e", 0.2452, 0.661, 0.5463], ["H", "4e", 0.2986, 0.073, 0.5461], ["H", "4e", 0.3409, 0.624, 0.9088], ["H", "4e", 0.3609, 0.1039, 0.9856], ["H", "4e", 0.3786, 0.5066, 0.7513], ["H", "4e", 0.3839, 0.0709, 0.8123], ["H", "4e", 0.4786, 0.7123, 0.3078]], "relaxed_in": "r²SCAN", "starting_structure": "a calculated one from the Materials Project"}, "values": {"refractive_index_at_long_wavelengths": 1.65, "electronic_permittivity": 2.72, "refractive_index_at_589_nm": 1.68, "birefringence_at_long_wavelengths": 0.004, "birefringence_at_589_nm": 0.005, "abbe_number": 29, "onset_of_direct_absorption_at_1_per_μm_eV": 6.33, "onset_above_band_gap_eV": 0.15, "onset_of_direct_absorption_at_10_per_μm_eV": 6.54, "direct_absorption_at_589_nm_per_μm": 0, "efficiency_of_an_ideal_solar_cell_0.5_μm_thick_by_direct_absorption_percent": 0.0}, "ground_state": {"method": "r²SCAN", "program": "dft", "energy_above_hull_meV_per_atom": 39, "magnetic_order": "none"}, "notes_on_the_results": {"notes": ["Every transition is moved up by 0.62 eV, which makes the least direct gap 6.20 eV, as in HSE06. That is also its band gap, to within 0.02 eV.", "The transition across r²SCAN's least direct gap, at a point near k = (0.5, 0.12, 0), is forbidden or nearly so: its Kane energy 2|p|²/m is under 0.01 eV. The first transition at that point whose mean Kane energy is 1 eV or more lies 0.46 eV higher.", "The polarisations' onsets lie close together: their spread, from where one reaches 1 per μm to where all do, is 0.05 eV.", "Up to 13 eV, the mean ε₂, smoothed, has a peak of 8.1 at 7.8 eV."]}, "run_times": {"this_property": ["HSE06 single point with band energies (68 atoms, 8 k-points, bands at 8 k-points): 35 s on 32 vCPUs (AMD EPYC).", "r²SCAN single point with independent-particle optics, 2 runs (68 atoms, 24 k-points): 18 s (1 k-point for the optics, 130 empty bands) and 11 min (198 empty bands) on 16 vCPUs (AMD EPYC).", "Together these used 3.3 vCPU-hours."]}}